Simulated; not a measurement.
{"formula": "ScPdAl", "space_group": "P-62m", "property": "optical response and colour of a metal", "method": {"name": "r²SCAN", "program": "dft", "known_error": "In our tests on 21 metals, its reflectance near 633 nm missed the measured one by 4 percentage points in the median, but by 19 to 28 in copper, TiN and AuAl₂, and in an earlier test by 38 in VN."}, "notes": ["The spectrum is that of independent particles, without local fields or spin–orbit coupling. The free electrons' damping isn't calculated, but taken as 0.1 eV. The transitions between bands are smeared by 0.1 eV, and their lifetimes, which would smooth peaks and dips, are left out.", "A reflectance is a flat surface's at normal incidence, and the colour is that of its mirror reflection in daylight. They and ε are means over polarisations. The film is free-standing and has that mean ε, and the sunlight is AM1.5G. The sphere is far smaller than the wavelength, and a value for a range is a mean over photon energy. The dip is the lowest clear local minimum from 390 to 750 nm, and its place is only rough.", "The lowest plasmon is taken as the first energy at which ε₁ rises through zero with an ε₂ under 2, or under 5 if that zero is sharp. The strongest peak of energy loss can lie far higher. Over 8 eV ε₁ often grazes zero, so the plasmon can be many eV wide, and another zero could have counted. Its energy hasn't been tested against measurement."], "caution": "The crystal's structure or ground state is in some doubt; see the notes after the results.", "values": {"unscreened_plasma_energy_of_free_electrons_eV": 3.93, "least_unscreened_plasma_energy_over_polarisations_eV": 3.19, "polarisation_of_plasmon_and_onset": "along c", "lowest_plasmon_eV": 12.28, "interband_onset_eV": null, "reflectance_percent": {"450 nm": 53, "550 nm": 61, "633 nm": 60, "650 nm": 58}, "permittivity_at_633_nm": {"ε1": -2.0, "ε2": 26}, "dip_in_reflectance": {"wavelength_nm": 690, "reflectance_percent": 56}, "interband_ε2": {"0.5 eV": 28, "0.75 eV": 26, "1 eV": 32, "1.25 eV": 40, "1.5 eV": 25, "2 eV": 26, "3 eV": 11, "5 eV": 8.7}, "plasmonic_quality_−ε1/ε2_at_633_nm": 0.07, "colour_CIELAB": {"L*": 81, "a*": 1, "b*": 6, "C*": 6}, "sunlight_absorbed_by_an_opaque_piece_percent": 41, "daylight_through_a_10_nm_film_percent": 24, "width_of_hyperbolic_range_eV": 0.0, "absorption_of_a_small_sphere_in_water_um2_per_um3": {"400 to 700 nm": 18, "700 to 1350 nm": 4.9}, "mean_interband_ε2_from_800_to_2500_nm": 30}, "structure": {"cell": {"a": 7.304, "c": 3.406}, "sites": [["Sc", "3f", 0.4043, 0, 0], ["Pd", "1a", 0, 0, 0], ["Pd", "2d", "1/3", "2/3", 0.5], ["Al", "3g", 0.7374, 0, 0.5]], "relaxed_in": "r²SCAN", "starting_structure": "a calculated one from the Open Quantum Materials Database"}, "ground_state": {"method": "r²SCAN", "program": "dft", "energy_above_hull_meV_per_atom": 16, "magnetic_order": "none"}, "notes_on_the_results": {"notes": ["The free electrons' plasma energy is 3.93 eV (3.2 across c and 5.1 along c). The plasmon is given for light polarised along c, where the crystal conducts best. That polarisation's ε₁ first rises through zero at 1.01 eV, but with an ε₂ of 22 that is too damped to count as a plasmon. The lowest zero that is sharp, or has little loss, is the plasmon at 12.28 eV.", "Up to 8 eV, the mean ε₂ of the transitions between bands has a local peak of 41 at 1.2 eV. For light polarised along c, the ε₂ of the transitions between bands is already over 1 at 0.3 eV, the lowest energy that is looked at, so no onset is given. A clear window, in which it stays under 1 just above the plasmon, is looked for only where the plasmon lies under 5 eV.", "At 633 nm, by axis, ε is 0.74 + 28i across c and −7.4 + 23i along c. Depending on the polarisation, it reflects 59% across c and 63% along c, a contrast of 4 points.", "The absorption of a small sphere of it in water has no strong, clear peak between 0.5 and 5 eV, but rises to 52 μm² per μm³ by 5 eV. The sphere's plasmon needs ε₁ near −3.5 and a small ε₂.", "From 4.07 eV to 4.77 eV, ε₁ is negative for one polarisation and positive for another, and that is the widest of several such stretches. But to count as hyperbolic it has to be larger in size than ε₂ in both, and no such range is 0.05 eV wide. Within that stretch it comes nearest at 4.49 eV, where ε is 1.4 + 8.4i across c and −1.8 + 10i along c.", "The remaining notes are on the crystal's structure and ground state.", "The crystal lies 16 meV per atom above another structure of this formula, one built by analogy with a form of ScPdGa, in space group Pnma."]}, "run_times": {"this_property": ["r²SCAN single point with independent-particle optics (9 atoms, 468 k-points, 127 bands, k·p interpolation between the k-points): 83 s on 4 vCPUs (AMD EPYC)."]}}